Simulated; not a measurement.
{"formula": "Bi2O2(SeO3)", "space_group": "Aem2", "property": "point defect", "of": {"defect": "interstitial O"}, "method": {"name": "r²SCAN+rVV10 supercell at one k-point, searched from several starting structures in PBEsol, corrected for its size, and set against HSE06's band edges", "program": "VASP 6.6.1, with our DFT code for the band edges and the permittivity, and pydefect 0.10.1 for the correction", "known_error": "This sort of defect wasn't checked systematically, but donors' levels deeper than 0.1 eV were 0.4 eV from measured ones on average, and anion vacancies' 0.6 eV; formation energies were 0.5 eV off for Schottky and Frenkel pairs, nearly all in halides, and a like calculation of neutral oxygen vacancies was 0.8 eV off."}, "notes": ["Only its likeliest places were calculated, so a lower one may have been missed. Only the nearest neighbours are listed, so longer bonds may be left out. In such a compound of Bi, HSE06's gap may be too wide as well as too narrow, and the levels' depths err with it. The edges' error also passes into the formation energies of charged states, and of those with a shallow or localised carrier.", "The remaining notes are on the crystal's structure and ground state.", "Without spin–orbit coupling, a wide gap in r²SCAN+rVV10 of an oxide of Bi is typically within about 10% of the measured edge of absorption.", "With spin–orbit coupling a gap in r²SCAN+rVV10 is usually too narrow, so it needn't be nearer the real one than the gap without."], "caution": "Some of these results are doubtful; see the notes after them.", "values": {"host_band_gap_eV": 4.06, "stable_charges": [0, -2], "further_charges_may_be_stable": true, "transition_levels": [{"charges": "0/-2", "above_valence_band_eV": 1.98, "below_conduction_band_eV": 2.08}], "formation_energy_with_fermi_level_at_valence_band_top_eV": {"0": 0.73, "-2": 4.69}, "formation_energy_with_fermi_level_in_mid_gap_eV": 0.63, "growth_for_these_energies": {"favours_the_defect": "most", "chemical_potentials_from_elements_at_0_K_eV": {"O": -1.1}, "in_equilibrium_with": ["O₂ gas at 1000 K and 1 bar"]}, "opposite_growth": {"chemical_potentials_from_elements_at_0_K_eV": {"O": -1.49}, "in_equilibrium_with": ["solid Bi₂O₂Se from the Materials Project"], "adds_to_formation_energy_eV": 0.39}}, "structure": {"cell": {"a": 11.324, "b": 16.244, "c": 5.475}, "sites": [["Bi", "4c", 0.1193, 0.25, 0], ["Bi", "4c", 0.379, 0.25, 0.4682], ["Bi", "8d", 0.1113, 0.0851, 0.4653], ["Se", "8d", 0.3599, 0.0852, 0.9533], ["O", "4a", 0, 0, 0.2499], ["O", "4c", 0.2045, 0.25, 0.3635], ["O", "8d", 0.0109, 0.1625, 0.1958], ["O", "8d", 0.2301, 0.0548, 0.0796], ["O", "8d", 0.3029, 0.1565, 0.7525], ["O", "8d", 0.4221, 0.1452, 0.1732]], "relaxed_in": "r²SCAN+rVV10", "starting_structure": "a measured one from the Crystallography Open Database"}, "ground_state": {"method": "r²SCAN+rVV10", "program": "our DFT code", "energy_above_hull_meV_per_atom": 0, "magnetic_order": "none"}, "notes_on_the_results": {"notes": ["Charges from 0 to −2 were calculated, in a supercell of 96 atoms whose images lie 11.3 Å apart. There, at one mean-value k-point, away from Γ, VASP relaxed a range of defect structures with PBEsol, and then, with r²SCAN+rVV10, the best at each charge that the defect held. A relaxation stops, often at its first step in the second functional, once it is predicted to gain under 4 meV more in the first or 8 meV in the second, and that gain is counted. One that runs out of steps may have up to 50 meV left. The size correction (after Kumagai and Oba) uses a static permittivity taken as 14 to 117 by axis. In our DFT code's perturbation theory with r²SCAN a polar vibration is too near zero in frequency to fix the permittivity, and that vibration is taken as real and very soft.", "Aligned by the mean electrostatic potential, HSE06's valence-band top lies 0.46 eV below r²SCAN+rVV10's, and its conduction-band bottom 0.30 eV above r²SCAN+rVV10's, whose gap is 3.30 eV with the supercell's settings. These values leave out spin–orbit coupling, which narrows the ground state's gap by 0.34 eV. Unless it is said below, a deep level stays put while those edges move, so its depth changes by that edge's shift.", "The level (0/−2) takes more than one electron at once (negative U), and there the charge −1 lies 0.74 eV higher with its hole self-trapped (and its self-interaction taken out).", "At a charge of −2, it has 1 Se at 1.74 Å and 1 Bi at 2.40 Å, and one O atom has moved 1.3 Å away from it. At a charge of 0, it has 1 Se at 1.63 Å.", "From its element at 0 K, whatever else that would form, it costs 1.10 eV less.", "No run was made at a positive charge, since the search stops where PBEsol shows no level of the defect's own for more holes, so such a state isn't ruled out. Its structures include those of a second search, for the crystal's doping limits, which chooses its own starting structures and charges. The best structure at a charge of −2 came from the search for a trapped hole, one of whose distortions stays when the hole is taken out. That search was then made again. Each of those new best structures, as PBEsol had it, was also relaxed at the charges beside its own, which gave a new or lower structure at a charge of −1. Such a structure was kept in place of the first search's only if r²SCAN+rVV10 put it over 0.05 eV lower, both with and without the size correction and the band edges' moves. As a check, the structure that traps the hole was relaxed in r²SCAN+rVV10 without it, at a charge of −2. It ended in another structure, 0.01 eV below the state that is counted, or level with it with the size correction. The values leave that gain out.", "These further numbers aren't settled. The distortion that traps the hole costs 1.36 eV, so that its light would peak at 1.45 eV.", "With the Fermi level at the valence-band top, the formation energy is 3.45 eV at a charge of −1. By these runs that charge is never stable.", "O₂ is taken as no richer than at 1000 K and 1 bar, and all else is at 0 K. With the Fermi level less than 1.71 eV below the conduction-band bottom its energy is below zero, so it would form until it had pushed the Fermi level back.", "The remaining notes are on the crystal's structure and ground state.", "The ground state's band edges weren't searched for again with spin–orbit coupling, so its gap with that may be too wide."]}, "run_times": {"this_property": ["Our DFT code, r²SCAN single point, 2 runs (32 atoms): 33 s (24 k-points) and 1.7 min (96 k-points) on 4 vCPUs (Intel Xeon 6975P-C).", "Our DFT code, r²SCAN single point with band energies, 4 runs (32 atoms): from 38 s (24 k-points, bands at 15 k-points) to 1.9 min (24 k-points, bands at 50 k-points) on 4 vCPUs, summing to 4.9 min.", "Our DFT code, HSE06 single point with band energies (32 atoms, 12 k-points, bands at 3 k-points): 2.4 min on 16 vCPUs (AMD EPYC).", "Our DFT code, r²SCAN DFPT Γ-point phonons, permittivity and Born charges with their ground state (32 atoms, 24 k-points, further k-points of its own for the field's response): 2.2 min on 16 vCPUs (AMD EPYC).", "Our DFT code, r²SCAN DFPT Γ-point phonons with their ground state (32 atoms, 80 k-points): 7.8 min on 16 vCPUs (Intel Xeon).", "pydefect, finite-size charge corrections, 31 runs: 2 to 16 s each on 4 vCPUs, summing to 2.5 min.", "A calculation may also rest on runs that weren't added for it.", "Its runs, timed or not, include those on the perfect crystal, and any on an element, but not those behind its hull of competing phases."]}}